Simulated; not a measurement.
{"formula": "CeNiC2", "space_group": "Amm2", "property": "surface energy and work function", "of": {"face": "(0 1 1)", "terminations": ["half a plane of Ce, with Ni at 1.42 Å beneath it as cut", "half a plane of Ce, with C at 0.52 Å beneath it as cut"]}, "method": {"name": "r²SCAN on a slab", "program": "dft"}, "notes": ["The cut leaves half of one plane on each side, and a face that ends in a whole plane can have very different values.", "The cut breaks 27.4 Ce–C (2.73 to 2.78 Å), 20.6 Ce–Ni (3.04 to 3.07 Å), 6.9 Ce–Ce (3.77 Å) and 6.9 Ni–C (1.94 Å) bonds per nm², for the two new faces together.", "The slab's two sides differ, so its energy and stress are their means, and any pair of numbers is in the order of the terminations.", "The slab is bare and stoichiometric. A learned potential (PET-OMat) chose its cut and starting positions, from which r²SCAN relaxed it, with its middle held.", "The remaining notes are on the crystal's structure and ground state.", "r²SCAN leaves the 4f electron of trivalent Ce at the Fermi level, which can make an insulator a metal. A partly filled 4f shell has several states in r²SCAN, and a calculation can end in one that is up to 0.1 eV per atom above the lowest.", "r²SCAN can give a metal moments that are too large, or that the real one lacks, and can choose the wrong order."], "caution": "Some of these results are doubtful; see the notes after them.", "values": {"mean_surface_energy_J_per_m2": null, "work_function_eV": null}, "structure": {"cell": {"a": 3.87, "b": 4.506, "c": 6.047}, "sites": [["Ce", "2a", 0, 0, 0], ["Ni", "2b", 0.5, 0, 0.3943], ["C", "4e", 0.5, 0.1524, 0.7036]], "relaxed_in": "r²SCAN", "starting_structure": "a calculated one from the Materials Project", "slab": {"atoms": 48, "thickness_A": 10.8, "surface_cell": {"a": 7.74, "b": 7.54, "gamma": 90.0}}}, "ground_state": {"method": "r²SCAN", "program": "dft", "energy_above_hull_meV_per_atom": 0, "magnetic_order": "antiferromagnetic", "kind_of_order_is_decided_in_this_method": false}, "notes_on_the_results": {"notes": ["Those differ slightly, which adds to the error of any difference between the runs, and can by itself fail a check.", "The slab, or the cell that it's set against, may not have kept the crystal's state of spins and orbitals. So its figures are unreliable, and none is given as a value.", "The remaining notes are on the crystal's structure and ground state.", "Learned potentials relaxed some other structures of this formula and put them higher, and DFT didn't calculate them, so one may still be lower.", "The magnetic order is undecided, since the states that were compared may fill their orbitals differently."], "on_the_method": {"known_error": "None applies, since it gives no value."}}, "run_times": {"this_property": ["The learned potential PET-OMat, first guess at the structure, which DFT may not use (8 atoms): 17 s on 4 vCPUs (Intel Xeon).", "The learned potential PET-OMat, screening and relaxations of candidate slabs, 3 runs (at most 96 atoms): from 64 s (1 face) to 4.0 min (12 faces) on 16 vCPUs, summing to 6.5 min.", "r²SCAN relaxation in a fixed cell, 2 runs (spin-polarised, cell with vacuum, 7 steps): 2.7 min (32 atoms, 35 k-points) and 20 min (48 atoms, 24 k-points) on 16 vCPUs.", "r²SCAN single point, 3 runs (spin-polarised): from 6 s (8 atoms, 1,836 k-points) to 23 s (32 atoms, 80 k-points, cell with vacuum) on one H100 GPU, summing to 35 s.", "r²SCAN single point, 5 runs (spin-polarised): from 26 s (8 atoms, 1,800 k-points) to 11 min (48 atoms, 54 k-points, cell with vacuum) on 16 vCPUs, summing to 20 min.", "r²SCAN relaxation in a fixed cell, with its SCF unconverged, 4 runs (spin-polarised, cell with vacuum): from 3.8 min (24 atoms, 49 k-points) to 21 min (48 atoms, 25 k-points) on 16 vCPUs, summing to 46 min.", "r²SCAN relaxation in a fixed cell, 4 runs (spin-polarised, cell with vacuum): from 22 min (24 atoms, 49 k-points, 7 steps) to 2.9 h (48 atoms, 24 k-points, 7 steps) on 32 vCPUs (Intel Xeon), summing to 6.2 h.", "r²SCAN single point, 2 runs (24 atoms, spin-polarised, cell with vacuum): 34 min (108 k-points) and 94 min (100 k-points) on 16 vCPUs.", "r²SCAN single point, 2 runs (48 atoms, spin-polarised, cell with vacuum): 73 min (56 k-points) and 2.3 h (60 k-points) on 32 vCPUs.", "r²SCAN single point, with its SCF unconverged, 2 runs (48 atoms, spin-polarised, cell with vacuum): 1.8 h (56 k-points) and 2.1 h (60 k-points) on 16 vCPUs (Intel Xeon).", "Together these used 433 vCPU-hours and 35 s of an H100.", "These runs were for 6 cuts of its faces together."]}}